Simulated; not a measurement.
{"formula": "TlBiMn2O6", "space_group": "R3", "property": "refractive index and optical absorption", "method": {"name": "r²SCAN+U by independent particles, moved to HSE06's gap, without excitons, local fields, phonons or spin–orbit coupling", "program": "dft", "known_error": "We have no test on magnets, and in our tests on 54 other crystals with direct gaps over 1.2 eV, it missed the refractive index measured below the gap by 3% on average."}, "notes": ["HSE06 can hold up moments and open a false gap in a compound that is really a metal, as many with one d electron or a mixed valence are.", "The onsets share the error of HSE06's gap. In our tests on 44 magnetic insulators of 3d metals, HSE06 missed the measured gap, mostly an edge of absorption, by 0.7 eV on average, and was usually too wide.", "Coordinates of k are in the reciprocal axes of the conventional cell.", "The remaining notes are on the crystal's structure and ground state.", "In our tests on oxides of divalent Mn or Ni, the gap in r²SCAN with a U was mostly too narrow, by up to 1.8 eV.", "r²SCAN+U can choose the wrong magnetic order, or give one to a crystal that really has none."], "caution": "Some of these results are doubtful; see the notes after them.", "structure": {"cell": {"a": 5.496, "c": 13.771}, "sites": [["Tl", "3a", 0, 0, 0], ["Bi", "3a", 0, 0, 0.4997], ["Mn", "3a", 0, 0, 0.2252], ["Mn", "3a", 0, 0, 0.7256], ["O", "9b", 0.0772, 0.3647, 0.2993], ["O", "9b", 0.0872, 0.757, 0.7986]], "relaxed_in": "r²SCAN+U (U = 1.7 eV on Mn)", "starting_structure": "a calculated one from the Alexandria database"}, "values": {"refractive_index_at_long_wavelengths": 3.59, "electronic_permittivity": 12.9, "refractive_index_at_589_nm": 1.5, "refractive_index_at_589_nm_by_polarisation": {"across c": 1.57, "along c": 1.34}, "birefringence_at_long_wavelengths": 0.147, "birefringence_at_589_nm": 0.225, "abbe_number": null, "onset_of_direct_absorption_at_1_per_μm_eV": 1.07, "onset_above_band_gap_eV": 0.31, "onset_of_direct_absorption_at_10_per_μm_eV": 1.19, "direct_absorption_at_589_nm_per_μm": 36, "efficiency_of_an_ideal_solar_cell_0.5_μm_thick_by_direct_absorption_percent": 19.9}, "ground_state": {"method": "r²SCAN+U", "program": "dft", "energy_above_hull_meV_per_atom": 83, "magnetic_order": "ferromagnetic"}, "notes_on_the_results": {"notes": ["Every transition is moved up by 0.53 eV, which makes the least direct gap 1.03 eV, as in HSE06. The band gap in HSE06 is 0.76 eV, and without a phonon or the flip of a spin nothing is absorbed between the two.", "The transition across r²SCAN+U's least direct gap, at the zone-boundary point k = (0.5, 0, 0.5), is weak: its Kane energy 2|p|²/m is 0.38 eV, as a mean over polarisations (0.55 across c and 0.05 along c). The first transition at that point whose mean Kane energy is 1 eV or more lies 0.19 eV higher.", "The polarisations' onsets lie close together: their spread, from where one reaches 1 per μm to where all do, is 0.06 eV.", "Up to 8 eV, the mean ε₂, smoothed by 0.1 eV, has peaks of 24 at 1.4 eV, 6.3 at 4.6 eV and 6.2 at 6.0 eV.", "Light of 589 nm lies above the direct gap, so the index there is the real part of a complex one, which we haven't tested and which can change fast with the wavelength. The mean index doesn't rise from 656 nm to 486, where it is 2.56 and 1.73, so it has no Abbe number.", "Sunlight (AM1.5G) offers 56.9 mA/cm² above the band gap of 0.76 eV, of which a film 500 nm thick on a mirror, with no reflection at its front, absorbs 45.3 by direct transitions. With only the radiative loss of a perfect absorber with that gap, a film's efficiency would be 19.9%. That is as uncertain as the absorption near the edge.", "The shift exceeds the gap that it corrects, so the strength of the absorption near the edge is uncertain. Where that absorption is strong, the index is uncertain too, even at long wavelengths. In a magnet one shift for all transitions is crude, and those within an ion's own shell, which colour many such crystals, are missing. If p, d or f levels of Tl and Bi form a band edge, spin–orbit coupling mixes them, which can brighten a weak or forbidden transition, though not one that parity forbids."]}, "run_times": {"this_property": ["HSE06 single point with band energies (10 atoms, 4×4×4 k-mesh, bands at 1 k-point, spin-polarised): 27 s on 16 vCPUs (Intel Xeon).", "PBEsol+U single point (10 atoms, 3×3×3 k-mesh, spin-polarised): 6 s on 4 vCPUs (Intel Xeon).", "HSE06 single point (10 atoms, 4×4×4 k-mesh, spin-polarised): 22 s on 16 vCPUs (Intel Xeon).", "r²SCAN+U single point with independent-particle optics (10 atoms, 7×7×7 k-mesh, 89 bands, k·p interpolation between the k-points, spin-polarised): 2.4 min on 4 vCPUs (Intel Xeon).", "r²SCAN+U single point with independent-particle optics (10 atoms, 7×7×7 k-mesh, 1 k-point for the optics, 24 empty bands, spin-polarised): 1.9 min on 4 vCPUs (Intel Xeon).", "Together these used 31 vCPU-minutes."]}}